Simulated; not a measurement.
{"formula": "YbAl2As2O7", "space_group": "R32", "property": "relaxed structure and formation energy", "method": {"name": "r²SCAN", "program": "dft", "known_error": "On oxides and halides in our tests, it missed measured formation enthalpies by 0.07 eV per atom and volumes by 1% on average. Its competing phases and elements may have used any of our builds. Put on one zero, their energies agreed within 0.13 meV per atom in nine of ten, but about one magnetic run in fifty ended in another state."}, "notes": ["A learned potential took the relaxation's first steps, and DFT finished it. No distortion of lower symmetry was looked for, except any that an order of spins or orbitals brings, so the crystal may be unstable against one.", "The values with spin–orbit coupling rest on a further run, with no atom moved. All the others leave it out.", "The hull is built from a list of measured and predicted phases of these elements, in the same method. Most of those were relaxed by a learned potential and then loosely by DFT, which in a few left the potential's cell as it was.", "A label such as O1 counts that element's sites, in the structure's order.", "The formation energy is relative to fcc Yb, fcc Al, black As (not its usual form) and O₂ molecules.", "Our list of phases has no other structure of this formula, so none was compared.", "r²SCAN binds trivalent Yb too weakly, by about 0.6 eV for each Yb atom beyond its usual error, and divalent YbCl₂ by 0.4, in our tests against measurement.", "Its two gaps alone don't show whether spin–orbit coupling has inverted the bands.", "With spin–orbit coupling a gap in r²SCAN is usually too narrow, unless the bands are inverted, so it needn't be nearer the real one than the gap without."], "caution": "Some of these results are doubtful; see the notes after them.", "structure": {"cell": {"a": 5.115, "c": 22.937}, "sites": [["Yb", "3a", 0, 0, 0], ["Al", "6c", 0, 0, 0.4261], ["As", "6c", 0, 0, 0.2289], ["O", "3b", 0, 0, 0.5], ["O", "18f", 0.0135, 0.3861, 0.9353]], "relaxed_in": "r²SCAN", "before_relaxation": {"source": "a calculated one from the Open Quantum Materials Database", "space_group": "R32", "cell": {"a": 5.092, "c": 22.664}, "sites": [["Yb", "3a", 0, 0, 0], ["Al", "6c", 0, 0, 0.4248], ["As", "6c", 0, 0, 0.2287], ["O", "3b", 0, 0, 0.5], ["O", "18f", 0.0131, 0.3763, 0.9364]]}}, "values": {"formation_energy_eV_per_atom": -2.469, "energy_above_hull_meV_per_atom": 110, "cohesive_energy_eV_per_atom": 5.37, "band_gap_eV": 0.35, "gap_is_direct": false, "least_direct_gap_eV": 0.37, "density_g_per_cm3": 4.69, "volume_Å3_per_atom": 14.44, "magnetic_order": "none", "formation_energy_with_spin_orbit_eV_per_atom": -2.46, "band_gap_with_spin_orbit_eV": 0.12, "least_direct_gap_with_spin_orbit_eV": 0.13, "dimensions_of_bonding": 3, "is_polar": false, "nearest_neighbours_Å": {"Al–O": 1.7, "As–O": 1.8, "Yb–O": 2.44}, "neighbours": {"Yb": "6 O at 2.44 Å [YbO₆ trigonal prism]", "Al": "4 O (1 at 1.70 and 3 at 1.78 Å) [AlO₄ tetrahedron]", "As": "3 O at 1.80 Å [AsO₃ trigonal pyramid]", "O1": "2 Al at 1.70 Å (180° apart)", "O2": "1 Al at 1.78 Å, 1 As at 1.80 Å (Al–O–As 112°) and 1 Yb at 2.44 Å"}, "shortest_distances_of_other_pairs_Å": {"Al–Al": 3.39, "Yb–Al": 3.64}, "lowest_mixture_of_other_formulas": [{"formula": "YbAsO4", "space_group": "I4_1/amd", "share_of_atoms": 0.5, "formation_energy_eV_per_atom": -2.401, "structure_is_from": "the Materials Project"}, {"formula": "Al2O3", "space_group": "R-3c", "share_of_atoms": 0.417, "formation_energy_eV_per_atom": -3.308, "structure_is_from": "the Materials Project"}, {"formula": "As", "share_of_atoms": 0.083}], "energy_above_that_mixture_meV_per_atom": 110}, "notes_on_the_results": {"notes": ["With a gap as narrow as this crystal's, r²SCAN can put the wrong valley lowest, as it does in Ge.", "Through its 6 O, Yb shares corners with 6 Al and 6 As. Through its 4 O, Al shares corners with 3 Yb, 1 Al (Al–O–Al 180°) and 3 As. Through its 3 O, As shares corners with 3 Yb and 3 Al.", "No moments survive from a start with parallel spins.", "The band gap is indirect, from Γ to a point near k = (0.31, 0.36, 0.47). The least direct gap lies at a point near k = (0.31, 0.36, 0.47). r²SCAN puts ytterbium's filled 4f states too high, so the real gap may be much wider than r²SCAN's. Here k is in the reciprocal axes of the conventional cell."]}, "run_times": {"relaxation_and_ground_state": ["The learned potential PET-MAD, first guess at the structure, which DFT may not use (12 atoms): 14 s on 4 vCPUs (Intel Xeon).", "r²SCAN single point, 5 runs (12 atoms): from 13 s (108 k-points, light settings) to 36 s (49 k-points, spin-polarised) on 4 vCPUs (Intel Xeon), summing to 1.7 min.", "r²SCAN relaxation (12 atoms, 108 k-points, 8 steps): 25 s on 4 vCPUs (Intel Xeon).", "r²SCAN single point with band energies (12 atoms, 196 k-points, bands at 99 k-points): 22 s on 16 vCPUs (Intel Xeon).", "r²SCAN single point with band energies (12 atoms, 196 k-points, bands at 12 k-points): 22 s on 4 vCPUs (Intel Xeon).", "r²SCAN+SOC single point with band energies, 2 runs (12 atoms, 108 k-points): 15 s (bands at 10 k-points) and 22 s (with a search for the band edges over many further k-points) on 16 vCPUs (Intel Xeon).", "Together these used 27 vCPU-minutes."]}}